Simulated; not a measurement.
{"formula": "Cd2Nb2O7", "space_group": "Fd-3m", "property": "orbital make-up of the electronic states", "method": {"name": "r²SCAN, with Löwdin's projections of the states", "program": "our DFT code", "known_error": "In our tests on 61 crystals, our DFT code and VASP agreed within 0.05 eV on a centre and 1 point on a share nine times in ten, but another choice of orbitals often changes a share by 10 to 60% of itself, and typically moves a centre by 0.1 eV, or by 0.3 for an early metal's d and 0.7 for a metal's p."}, "notes": ["Our DFT code projects the states on free atoms' orbitals, made orthogonal by Löwdin's method, and our own script averages over energy, so counts and shares are approximate.", "A shell's centre is the mean energy of the middle 80% of its filled states, over all its element's atoms, and its marks are the means around their 10% and 90% points. Its count includes its share of the bonds, so a formally empty shell has one too.", "What a shell has below the lowest energy that is counted, as in the 2s bands of N, O and F, is left out, so its count can be short.", "In our tests against measurement (in arXiv:1505.05245 and arXiv:2007.11150), r²SCAN put the d states of Zn and Cd 1.6 to 3.2 eV too high.", "Energies are from the valence-band top, and states are counted down to −12 eV, or −17 for Cd 4d. A shell may have gaps between its marks, so its centre is a mean and needn't be a level. Weight in a distant band can pull a mark far out, and the centre too.", "The shares of the highest filled and the lowest empty state are means over any states that are degenerate with them. Those within 0.3 eV can differ, since a flatter band nearby can outweigh that state.", "The remaining notes are on the crystal's structure and ground state.", "The gap in r²SCAN is typically 20 to 30% too narrow, by our tests."], "caution": "Some of these results are doubtful; see the notes after them.", "structure": {"origin_choice": 2, "cell": {"a": 10.389}, "sites": [["Cd", "16c", 0, 0, 0], ["Nb", "16d", 0.5, 0.5, 0.5], ["O", "8a", 0.125, 0.125, 0.125], ["O", "48f", 0.4317, 0.125, 0.125]], "relaxed_in": "r²SCAN", "starting_structure": "a measured one from the Crystallography Open Database"}, "values": {"filled_shells": {"Cd 4d": {"electrons_per_atom": 10.0, "centre_eV": -6.03, "lower_mark_eV": -6.3, "upper_mark_eV": -5.1}, "Nb 4d": {"electrons_per_atom": 2.5, "centre_eV": -3.71, "lower_mark_eV": -5.2, "upper_mark_eV": -1.4}, "O 2p": {"electrons_per_atom": 5.0, "centre_eV": -2.01, "lower_mark_eV": -4.7, "upper_mark_eV": -0.4}}, "shares_within_0.3_eV_of_the_valence_band_top_percent": {"O 2p": 86, "Cd 4d": 6, "Nb 4d": 2, "the rest": 6}, "shares_within_0.3_eV_of_the_conduction_band_bottom_percent": {"Nb 4d": 16, "O 2p": 5, "the rest": 78}, "shares_of_the_highest_filled_state_percent": {"O 2p": 84, "Cd 4d": 8, "Nb 4d": 2, "the rest": 6}, "shares_of_the_lowest_empty_state_percent": {"Nb 4d": 15, "O 2p": 1, "the rest": 84}}, "ground_state": {"method": "r²SCAN", "program": "our DFT code", "energy_above_hull_meV_per_atom": 13, "magnetic_order": "none"}, "notes_on_the_results": {"notes": ["The rest of the states lies in shells that aren't named, such as most elements' outer s, or in no orbital, as between the atoms. At the conduction-band bottom it is so large that the named shells are a poor description. Most metals' empty p shells aren't projected on, so their neighbours' counts and shares take in part of that weight."]}, "run_times": {"this_property": ["Our DFT code, r²SCAN single point with density of states (22 atoms, 5×5×5 k-mesh, 10×10×10 k-mesh for the density of states): 16 s on 16 vCPUs (AMD EPYC)."]}}